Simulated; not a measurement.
{"subject": "Diffusion of Pd along the coincidence interface of Cu(111) with C-terminated 3C-SiC(-1-1-1)", "series": ["Solutes and the host's own atoms diffusing along the coincidence interface of Cu(111) with C-terminated 3C-SiC(-1-1-1), in which the moving element changes", "Diffusion of Pd along interfaces of Cu (fcc), in which the liner or cap changes"], "method": "Plane-wave PAW r²SCAN, at a cutoff of 450 eV, with no spin–orbit coupling, zero-point energy, tunnelling or entropy. The periodic cell has 163 sites and one defect, 9.1 Å from its images. Its size is fixed, as are the atoms at its second interface, 14.4 Å away through the Cu and 10.3 Å on the other side. The perfect crystal's cell has 108 sites, and meshes that are about as dense. A learned potential proposed the defect's forms and the hops between them, some of several atoms at once, from 4.5 Å into the Cu, where heights are negative, to 1.0 Å beyond the interface. The guest wasn't tried on the sites of the SiC or inside that, where it may lie lower. An optimiser of ours then relaxed on r²SCAN's forces the forms that might be lowest, and the forms and saddles of the lowest routes, aiming at 0.03 eV/Å, on 6 k-points and with a Gaussian smearing of 0.25 eV. Those runs had no spin. It passed by those of the host's hops that the potential, corrected by the case's DFT results, put about 0.3 eV or more under their route's top. Hops in which atoms pass from site to site in a ring round the cell were left out. Each relaxed hop was traced from end to end, in steps that move no atom by more than about 1 Å, so a short one may have no points but its ends and its top. No frequencies were calculated. Each energy is a single point on 34 k-points, with a search for lower electronic states, extrapolated from a smearing of 0.15 eV. There the program solves a few k-points and interpolates to the rest, and the search's trials take a coarser mesh. The other methods are such single points on r²SCAN's deciding structures, on 34 k-points, scaled to their own volume of Cu: PBEsol (390 eV, lengths × 0.9964) and RPBE (390 eV, lengths × 1.0269). Lengths, charges and moments are r²SCAN's. A route is a chain of hops that carries Pd on without end, at least partly along the named direction, and its migration barrier is its highest point over that defect's lowest form. A guest and its vacancy or extra atom travel together, within about half the cell's width, so routes on which they part are left out. Each activation energy counts from the lowest state in its own cell, so where the interface binds the mover it can have a higher one than the crystal and still carry more. An activation energy adds the cost of forming that defect from the lowest state of Pd in the same cell, with the host's atoms taken from or given to the perfect crystal.", "known_errors": "In random cases without a gap, a second search, twice as hard and on another potential, changed the easiest direction's value by 0.03 eV on average (2% of the mean value), and by over 0.1 eV in 4 of 32, and the other direction's by 0.02 eV on average (1% of the mean value), and by over 0.1 eV in 3 of 32. In tests, mostly of metals' grain boundaries, a new search in a cell of about twice the area changed the easiest direction's value by 0.15 eV on average (8% of the mean value), and by over 0.1 eV in 7 of 12, and the other direction's by 0.13 eV on average (6% of the mean value), and by over 0.1 eV in 3 of 11. One ordered boundary or interface at 0 K isn't a real one, which is more disordered and has many routes.", "lab_check": "This sort missed its lab check, of activation energies along wires' interfaces. Differences between liners or caps were off by 0.39 eV, or 128% of their measured size. Real liners and caps are often amorphous, and ours are crystals.", "clean_interface": {"method": "r²SCAN", "surface_cells_of_wire_and_partner": [13, 9], "angle_between_their_shortest_lattice_vectors_deg": 13.9, "wire_strain_percent": 0, "partner_principal_strains_percent": [-1.4, -1.4], "wire_thickness_A": 14.4, "partner_thickness_A": 10.3, "wire_atoms_in_a_full_layer": 13, "wire_atoms_added_at_the_interface": 0, "wires_outer_layers": [{"atoms": 13, "spacing_from_the_partners_first_layer_A": 1.86}], "pairs_across_the_interface": {"Cu-C": {"shortest_A": 1.98, "within_2.5_A": {"pairs_per_nm2": 26.4, "mean_A": 2.25}}, "Cu-Si": {"shortest_A": 2.51, "within_2.92_A": {"pairs_per_nm2": 16.7, "mean_A": 2.69}}}, "work_of_separation_J_m2": 3.07, "work_of_parting_one_layer_within_the_wire_J_m2": 3.39, "found_by": "learned potentials' searches over translations and the number of the wire's atoms, with the lowest forms relaxed in r²SCAN. The orientation and termination were chosen, and the interface was kept sharp."}, "in_the_perfect_crystal": [{"defect": "Pd on a site", "searched": {"PET-MAD": {"starts": 5, "forms": 1}, "r²SCAN": {"forms": 1}}, "forms": [{"form": "A", "Pd": {"neighbours_A": {"Cu": [2.57, 2.57, 2.57, 2.57, 2.57, 2.57, 2.57, 2.57, 2.57, 2.57, 2.57, 2.58]}, "next_atom_beyond_those_A": 3.57, "Voronoi_volume_A3": 12.0, "from_the_nearest_Cu_site_A": 0.0, "Bader_charge_e": -0.41}, "over_the_lowest_form_eV": {"r²SCAN": 0.0}}], "lowest_form_over_the_lowest_state_of_Pd_here_eV": {"r²SCAN": 0.0, "PBEsol": 0.0, "RPBE": 0.0}}, {"defect": "Pd in place of Cu, with one Cu vacancy", "searched": {"PET-MAD": {"starts": 20, "forms": 6, "paths": 8}, "r²SCAN": {"forms": 6, "paths": 2}}, "forms": [{"form": "A", "Pd": {"neighbours_A": {"Cu": [2.53, 2.53, 2.54, 2.54, 2.56, 2.57, 2.6, 2.6, 2.6, 2.6, 2.62]}, "next_atom_beyond_those_A": 3.48, "Voronoi_volume_A3": 13.0, "from_the_nearest_Cu_site_A": 0.09, "Bader_charge_e": -0.39}, "emptiest_Cu_site_before_it_was_emptied": {"neighbours_A": {"Cu": [2.53, 2.53, 2.53, 2.53, 2.53, 2.53, 2.53, 2.53, 2.53, 2.53, 2.53, 2.53]}, "next_atom_beyond_those_A": 3.58, "Voronoi_volume_A3": 11.4}, "nearest_atom_to_that_site_now_A": 2.44, "Pd_to_that_A": 2.44, "over_the_lowest_form_eV": {"r²SCAN": 0.0}}, {"form": "B", "Pd": {"neighbours_A": {"Cu": [2.57, 2.57, 2.57, 2.57, 2.57, 2.57, 2.57, 2.58, 2.58, 2.58, 2.58, 2.58]}, "next_atom_beyond_those_A": 3.57, "Voronoi_volume_A3": 12.1, "from_the_nearest_Cu_site_A": 0.01, "Bader_charge_e": -0.41}, "emptiest_Cu_site_before_it_was_emptied": {"neighbours_A": {"Cu": [2.53, 2.53, 2.53, 2.53, 2.53, 2.53, 2.53, 2.53, 2.53, 2.53, 2.53, 2.53]}, "next_atom_beyond_those_A": 3.58, "Voronoi_volume_A3": 11.4}, "nearest_atom_to_that_site_now_A": 2.48, "Pd_to_that_A": 6.68, "over_the_lowest_form_eV": {"r²SCAN": 0.02}}, {"form": "C", "Pd": {"neighbours_A": {"Cu": [2.56, 2.56, 2.56, 2.56, 2.57, 2.57, 2.57, 2.57, 2.57, 2.57, 2.57, 2.57]}, "next_atom_beyond_those_A": 3.57, "Voronoi_volume_A3": 12.0, "from_the_nearest_Cu_site_A": 0.01, "Bader_charge_e": -0.43}, "emptiest_Cu_site_before_it_was_emptied": {"neighbours_A": {"Cu": [2.53, 2.53, 2.53, 2.53, 2.53, 2.53, 2.53, 2.53, 2.53, 2.53, 2.53, 2.53]}, "next_atom_beyond_those_A": 3.58, "Voronoi_volume_A3": 11.4}, "nearest_atom_to_that_site_now_A": 2.5, "Pd_to_that_A": 3.57, "over_the_lowest_form_eV": {"r²SCAN": 0.04}}], "lowest_form_over_the_lowest_state_of_Pd_here_eV": {"r²SCAN": 1.12, "PBEsol": 1.23, "RPBE": 0.98}, "main_hops": [{"hop": 1, "between_forms": ["A", "A"], "atoms_that_move_A": [["Pd", 2.36]], "Pd_at_the_top": {"neighbours_A": {"Cu": [2.42, 2.42, 2.42, 2.42, 2.74, 2.74, 2.74, 2.74]}, "next_atom_beyond_those_A": 3.29, "Voronoi_volume_A3": 15.0, "Bader_charge_e": -0.29}, "top_over_its_two_ends_eV": {"r²SCAN": [0.95, 0.95]}, "top_over_the_lowest_form_eV": {"r²SCAN": 0.95}}], "lowest_route_in_any_direction": {"hops_in_a_repeat": 5, "repeat_A": 2.53, "highest_hop": 1, "migration_barrier_eV": {"r²SCAN": 0.95, "PBEsol": 0.98, "RPBE": 0.84}}}, {"defect": "Pd as an interstitial, or on a site beside an interstitial Cu atom", "not_calculated": "The learned potential put this defect's forms, and any routes that it found, over 1 eV above another's."}], "at_the_interface": [{"defect": "Pd on a site", "searched": {"PET-MAD": {"starts": 26, "forms": 10}, "r²SCAN": {"forms": 6}}, "forms": [{"form": "A", "Pd": {"height_A": -3.03, "neighbours_A": {"Cu": [2.53, 2.55, 2.56, 2.56, 2.56, 2.56, 2.56, 2.57, 2.58, 2.58, 2.58, 2.59]}, "next_atom_beyond_those_A": 3.53, "Voronoi_volume_A3": 11.9, "from_the_nearest_Cu_site_A": 0.02, "Bader_charge_e": -0.44}, "over_the_lowest_form_eV": {"r²SCAN": 0.0}}, {"form": "B", "Pd": {"height_A": -2.99, "neighbours_A": {"Cu": [2.56, 2.56, 2.56, 2.57, 2.57, 2.57, 2.58, 2.58, 2.58, 2.58, 2.58, 2.58]}, "next_atom_beyond_those_A": 3.58, "Voronoi_volume_A3": 12.0, "from_the_nearest_Cu_site_A": 0.01, "Bader_charge_e": -0.41}, "over_the_lowest_form_eV": {"r²SCAN": 0.02}}], "lowest_form_over_the_lowest_state_of_Pd_here_eV": {"r²SCAN": 0.0, "PBEsol": 0.0, "RPBE": 0.0}}, {"defect": "Pd in place of Cu, with one Cu vacancy", "searched": {"PET-MAD": {"starts": 240, "forms": 215, "paths": 310}, "r²SCAN": {"forms": 24, "paths": 10, "further_tops_looked_at": 3}}, "forms": [{"form": "A", "Pd": {"height_A": -3.0, "neighbours_A": {"Cu": [2.53, 2.55, 2.55, 2.56, 2.57, 2.57, 2.58, 2.58, 2.58, 2.58, 2.6, 2.6]}, "next_atom_beyond_those_A": 3.52, "Voronoi_volume_A3": 12.0, "from_the_nearest_Cu_site_A": 0.1, "Bader_charge_e": -0.43}, "emptiest_Cu_site_before_it_was_emptied": {"height_A": -0.91, "neighbours_A": {"C": [2.29, 2.49, 2.94], "Cu": [2.43, 2.47, 2.47, 2.52, 2.55, 2.56, 2.57, 2.57, 2.61], "Si": [2.51]}, "next_atom_beyond_those_A": 3.51, "Voronoi_volume_A3": 11.3}, "nearest_atom_to_that_site_now_A": 2.26, "Pd_to_that_A": 4.35, "over_the_lowest_form_eV": {"r²SCAN": 0.0}}, {"form": "B", "Pd": {"height_A": -3.01, "neighbours_A": {"Cu": [2.54, 2.54, 2.55, 2.56, 2.56, 2.57, 2.57, 2.58, 2.58, 2.59, 2.59, 2.6]}, "next_atom_beyond_those_A": 3.51, "Voronoi_volume_A3": 12.0, "from_the_nearest_Cu_site_A": 0.12, "Bader_charge_e": -0.43}, "emptiest_Cu_site_before_it_was_emptied": {"height_A": -0.91, "neighbours_A": {"C": [2.29, 2.49, 2.94], "Cu": [2.43, 2.47, 2.47, 2.52, 2.55, 2.56, 2.57, 2.57, 2.61], "Si": [2.51]}, "next_atom_beyond_those_A": 3.51, "Voronoi_volume_A3": 11.3}, "nearest_atom_to_that_site_now_A": 2.23, "Pd_to_that_A": 4.54, "over_the_lowest_form_eV": {"r²SCAN": 0.02}}, {"form": "C", "Pd": {"height_A": -2.97, "neighbours_A": {"Cu": [2.52, 2.53, 2.55, 2.56, 2.57, 2.57, 2.58, 2.6, 2.6, 2.61, 2.62, 2.66]}, "next_atom_beyond_those_A": 3.44, "Voronoi_volume_A3": 12.2, "from_the_nearest_Cu_site_A": 0.14, "Bader_charge_e": -0.41}, "emptiest_Cu_site_before_it_was_emptied": {"height_A": -0.91, "neighbours_A": {"C": [2.29, 2.49, 2.94], "Cu": [2.43, 2.47, 2.47, 2.52, 2.55, 2.56, 2.57, 2.57, 2.61], "Si": [2.51]}, "next_atom_beyond_those_A": 3.51, "Voronoi_volume_A3": 11.3}, "nearest_atom_to_that_site_now_A": 2.25, "Pd_to_that_A": 4.34, "over_the_lowest_form_eV": {"r²SCAN": 0.04}}, {"form": "D", "Pd": {"height_A": -1.02, "neighbours_A": {"C": [2.11], "Cu": [2.46, 2.5, 2.54, 2.57, 2.58, 2.59, 2.61, 2.61], "Si": [2.81]}, "next_atom_beyond_those_A": 3.17, "Voronoi_volume_A3": 12.8, "from_the_nearest_Cu_site_A": 0.14, "Bader_charge_e": -0.21}, "emptiest_Cu_site_before_it_was_emptied": {"height_A": -0.91, "neighbours_A": {"C": [2.29, 2.49, 2.94], "Cu": [2.43, 2.47, 2.47, 2.52, 2.55, 2.56, 2.57, 2.57, 2.61], "Si": [2.51]}, "next_atom_beyond_those_A": 3.51, "Voronoi_volume_A3": 11.3}, "nearest_atom_to_that_site_now_A": 2.26, "Pd_to_that_A": 2.57, "over_the_lowest_form_eV": {"r²SCAN": 0.37}}, {"form": "E", "Pd": {"height_A": -0.9, "neighbours_A": {"C": [2.27, 2.6, 2.86], "Cu": [2.5, 2.52, 2.55, 2.55, 2.56, 2.57, 2.65, 2.69], "Si": [2.53]}, "next_atom_beyond_those_A": 3.47, "Voronoi_volume_A3": 12.6, "from_the_nearest_Cu_site_A": 0.5, "Bader_charge_e": -0.14}, "emptiest_Cu_site_before_it_was_emptied": {"height_A": -0.96, "neighbours_A": {"C": [2.04], "Cu": [2.42, 2.47, 2.5, 2.54, 2.55, 2.56, 2.56, 2.56, 2.57], "Si": [2.71]}, "next_atom_beyond_those_A": 3.01, "Voronoi_volume_A3": 11.3}, "nearest_atom_to_that_site_now_A": 1.98, "Pd_to_that_A": 2.12, "over_the_lowest_form_eV": {"r²SCAN": 0.53}}], "lowest_form_over_the_lowest_state_of_Pd_here_eV": {"r²SCAN": 0.51, "PBEsol": 0.66, "RPBE": 0.42}, "main_hops": [{"hop": 1, "between_forms": ["one that isn't listed", "one that isn't listed"], "atoms_that_move_A": [["Cu", 2.62]], "Cu_at_the_top": {"height_A": -0.98, "neighbours_A": {"C": [2.05], "Cu": [2.25, 2.39, 2.55, 2.59], "Pd": [2.43], "Si": [2.66]}, "next_atom_beyond_those_A": 3.07, "Voronoi_volume_A3": 14.0, "Bader_charge_e": 0.28}, "top_over_the_lowest_form_eV": {"r²SCAN": 1.11}}, {"hop": 2, "between_forms": ["one that isn't listed", "E"], "atoms_that_move_A": [["Cu", 2.79]], "Cu_at_the_top": {"height_A": -0.86, "neighbours_A": {"C": [2.13, 2.54], "Cu": [2.27, 2.31, 2.4, 2.69, 2.73], "Si": [2.51]}, "next_atom_beyond_those_A": 3.09, "Voronoi_volume_A3": 13.7, "Bader_charge_e": 0.31}, "top_over_the_lowest_form_eV": {"r²SCAN": 1.13}}, {"hop": 3, "between_forms": ["D", "E"], "atoms_that_move_A": [["Pd", 2.14]], "Pd_at_the_top": {"height_A": -0.98, "neighbours_A": {"C": [2.13], "Cu": [2.39, 2.42, 2.45]}, "next_atom_beyond_those_A": 2.69, "Voronoi_volume_A3": 14.4, "Bader_charge_e": -0.1}, "top_over_its_two_ends_eV": {"r²SCAN": [0.81, 0.65]}, "top_over_the_lowest_form_eV": {"r²SCAN": 1.18}}], "lowest_route_along_[-101]": {"hops_in_a_repeat": 20, "repeat_A": {"[-101]": 2.53, "[1-21]": 8.75}, "highest_hop": 3, "migration_barrier_eV": {"r²SCAN": 1.18, "PBEsol": 1.22, "RPBE": 1.03}}, "lowest_route_along_[1-21]": {"hops_in_a_repeat": 20, "repeat_A": {"[-101]": 2.53, "[1-21]": 8.75}, "highest_hop": 3, "migration_barrier_eV": {"r²SCAN": 1.18, "PBEsol": 1.22, "RPBE": 1.03}}}, {"defect": "Pd as an interstitial, or on a site beside an interstitial Cu atom", "not_calculated": "The learned potential put this defect's forms, and any routes that it found, over 1 eV above another's."}], "result": {"in the perfect crystal": {"carried_in_r²SCAN_by": "Pd in place of Cu, with one Cu vacancy", "activation_energy_eV": {"r²SCAN": 2.07, "PBEsol": 2.2, "RPBE": 1.82}}, "along [-101]": {"carried_in_r²SCAN_by": "Pd in place of Cu, with one Cu vacancy", "activation_energy_eV": {"r²SCAN": 1.69, "PBEsol": 1.87, "RPBE": 1.45}}, "along [1-21]": {"carried_in_r²SCAN_by": "Pd in place of Cu, with one Cu vacancy", "activation_energy_eV": {"r²SCAN": 1.69, "PBEsol": 1.87, "RPBE": 1.45}}, "segregation_energy_eV_negative_if_bound": {"r²SCAN": 0.01, "PBEsol": 0.01, "RPBE": -0.04}, "easiest_top_over_the_lowest_state_in_the_perfect_crystal_eV": {"r²SCAN": 1.7, "PBEsol": 1.89, "RPBE": 1.41}, "easiest_direction_less_the_perfect_crystal_eV": {"r²SCAN": -0.37, "PBEsol": -0.33, "RPBE": -0.37}, "agreement": "The methods agree on the sign. In r²SCAN, PBEsol and RPBE the activation energy is lower along the interface. They span 0.04 eV, or 11% of the largest.", "with_the_segregation_energy_counted": {"about": "That difference plus the segregation energy is the change in the activation energy of the flux of Pd, while it's dilute and in equilibrium with the perfect crystal. A strongly bound one soon fills its sites, and then gains less.", "easiest_direction_less_the_perfect_crystal_eV": {"r²SCAN": -0.36, "PBEsol": -0.32, "RPBE": -0.41}, "agreement": "The methods agree on the sign. In r²SCAN, PBEsol and RPBE that flux has a lower activation energy along the interface. They span 0.09 eV, or 22% of the largest."}, "log10_rates": {"about": "The common logarithm of (kT/h) exp(−E/kT), per second, with that activation energy as E. The prefactor is assumed, and entropies and correlation are left out, so it may be off by a few powers of ten.", "at_100_C": {"easiest direction": {"r²SCAN": -9.9, "PBEsol": -12.4, "RPBE": -6.7, "spread": 5.7}, "perfect crystal": {"r²SCAN": -15.1, "PBEsol": -16.8, "RPBE": -11.7, "spread": 5.1}}, "at_400_C": {"easiest direction": {"r²SCAN": 0.5, "PBEsol": -0.9, "RPBE": 2.3, "spread": 3.2}, "perfect crystal": {"r²SCAN": -2.4, "PBEsol": -3.3, "RPBE": -0.5, "spread": 2.8}}}}, "structures": {"of": "Pd in place of Cu, with one Cu vacancy, at the interface, relaxed in r²SCAN", "cell_A": [[8.8487, 2.1895, 0.0], [-6.3205, 6.5684, 0.0], [0.0, 0.0, 24.6943]], "interface_at_z_A": 12.35, "symbols": "C C C C C C C C C Si Si Si Si Si Si Si Si Si Cu Cu Cu Cu Cu Cu Cu Cu Cu Cu Cu Cu Cu C C C C C C C C C Si Si Si Si Si Si Si Si Si C C C C C C C C C Si Si Si Si Si Si Si Si Si C C C C C C C C C Si Si Si Si Si Si Si Si Si Cu Cu Cu Cu Cu Cu Cu Cu Cu Cu Cu Cu Cu Cu Cu Cu Cu Cu Cu Cu Cu Cu Cu Cu Cu Cu Cu Cu Cu Cu Cu Cu Cu Cu Cu Cu Cu Cu Cu Cu Cu Cu Cu Cu Cu Cu Cu Cu Cu Cu Cu Cu Cu Cu Cu Cu Cu Cu Cu Cu Cu Cu Cu Cu Cu Cu Cu Cu Cu Cu Cu Cu Cu Cu Cu Cu Pd", "lowest_form_A": [[4.63, 6.55, 20.83], [0.0, 0.0, 20.83], [1.68, 5.85, 20.83], [-2.1, 2.19, 20.83], [5.89, 1.47, 20.83], [-1.26, 5.11, 20.84], [3.79, 3.65, 20.83], [-3.38, 7.29, 20.83], [0.86, 2.93, 20.83], [-2.52, 3.89, 21.5], [-4.64, 6.06, 21.48], [3.36, 5.35, 21.5], [-0.4, 1.71, 21.48], [1.25, 7.56, 21.48], [0.43, 4.63, 21.5], [5.48, 3.18, 21.5], [-1.69, 6.81, 21.5], [2.54, 2.43, 21.5], [5.08, 4.35, 23.7], [3.79, 6.54, 23.66], [0.0, 0.0, 23.53], [-1.2, 2.2, 23.7], [-2.51, 4.33, 23.79], [-3.81, 6.51, 23.7], [1.3, 2.2, 23.66], [0.04, 4.42, 23.79], [-1.32, 6.58, 23.79], [3.76, 2.18, 23.7], [2.54, 4.41, 23.7], [1.23, 6.62, 23.7], [6.3, 2.21, 23.66], [-0.41, 8.04, 13.31], [3.79, 3.67, 13.25], [2.97, 0.76, 13.28], [1.7, 5.85, 13.32], [0.83, 2.95, 13.29], [0.0, 0.03, 13.35], [-1.22, 5.14, 13.21], [6.72, 4.4, 13.25], [-4.22, 4.42, 13.28], [1.28, 7.56, 13.89], [5.48, 3.18, 13.88], [-1.67, 6.82, 13.89], [3.39, 5.39, 13.89], [2.52, 2.46, 13.88], [-4.63, 6.11, 13.88], [0.43, 4.65, 13.91], [-0.44, 1.73, 13.88], [-2.52, 3.93, 13.78], [5.48, 3.18, 15.79], [3.38, 5.37, 15.79], [2.53, 2.45, 15.78], [1.27, 7.55, 15.8], [0.42, 4.64, 15.8], [-0.43, 1.72, 15.79], [-1.68, 6.82, 15.79], [-2.52, 3.92, 15.74], [-4.63, 6.1, 15.79], [7.16, 2.69, 16.41], [5.07, 4.89, 16.4], [4.22, 1.96, 16.41], [2.96, 7.07, 16.41], [2.11, 4.15, 16.42], [1.26, 1.23, 16.41], [0.0, 6.34, 16.42], [-0.85, 3.42, 16.41], [-2.94, 5.6, 16.4], [5.07, 4.88, 18.3], [2.95, 7.06, 18.31], [2.11, 4.15, 18.31], [7.16, 2.68, 18.31], [-0.0, 6.34, 18.32], [-0.84, 3.42, 18.31], [4.21, 1.95, 18.31], [-2.95, 5.6, 18.31], [1.26, 1.23, 18.31], [-2.1, 2.2, 18.93], [4.64, 6.57, 18.93], [3.8, 3.66, 18.93], [0.0, 0.01, 18.93], [1.68, 5.85, 18.93], [0.85, 2.93, 18.93], [5.9, 1.47, 18.93], [-1.26, 5.12, 18.94], [-3.37, 7.3, 18.93], [6.32, 3.65, 1.09], [5.04, 5.81, 1.11], [-5.07, 5.81, 1.05], [0.02, 1.43, 1.05], [-1.25, 3.63, 1.12], [-2.54, 5.81, 1.12], [2.54, 1.43, 1.09], [1.28, 3.62, 1.11], [-0.01, 5.83, 1.12], [5.06, 1.46, 1.11], [3.79, 3.63, 1.11], [2.51, 5.82, 1.09], [1.26, 8.03, 1.06], [7.59, 2.89, 3.14], [-2.53, 2.89, 3.17], [-3.8, 5.07, 3.16], [1.26, 0.68, 3.13], [0.01, 2.87, 3.16], [-1.26, 5.07, 3.18], [-2.52, 7.26, 3.17], [2.53, 2.87, 3.16], [1.26, 5.06, 3.17], [0.0, 7.28, 3.16], [5.06, 2.9, 3.17], [3.78, 5.07, 3.16], [2.52, 7.26, 3.13], [-2.54, 4.33, 5.23], [-3.79, 6.52, 5.21], [1.26, 2.12, 5.22], [-0.0, 4.31, 5.23], [-1.25, 6.51, 5.23], [3.8, 2.13, 5.22], [2.52, 4.3, 5.22], [1.26, 6.51, 5.21], [6.32, 2.14, 5.21], [5.04, 4.34, 5.24], [3.78, 6.51, 5.22], [-0.0, -0.06, 5.2], [-1.27, 2.13, 5.22], [-1.28, 3.57, 7.3], [-2.51, 5.78, 7.3], [2.54, 1.39, 7.29], [1.25, 3.55, 7.3], [0.02, 5.75, 7.3], [5.06, 1.39, 7.29], [3.79, 3.57, 7.3], [2.52, 5.72, 7.25], [1.25, 7.96, 7.25], [6.3, 3.58, 7.29], [5.04, 5.78, 7.31], [-5.04, 5.79, 7.24], [-0.01, 1.38, 7.28], [-0.04, 2.82, 9.36], [-1.27, 5.0, 9.37], [-2.51, 7.23, 9.38], [2.54, 2.83, 9.38], [1.25, 4.95, 9.39], [-0.02, 7.17, 9.35], [5.05, 2.83, 9.38], [3.82, 4.99, 9.38], [7.55, 2.84, 9.34], [-2.56, 2.85, 9.38], [-3.73, 5.06, 9.35], [1.28, 0.69, 9.35], [1.17, 2.19, 11.41], [-0.14, 4.24, 11.5], [-1.29, 6.34, 11.44], [3.76, 2.07, 11.51], [2.59, 4.3, 11.5], [1.32, 6.38, 11.42], [6.28, 1.96, 11.39], [5.06, 4.24, 11.5], [4.01, 6.52, 11.39], [-0.01, -0.08, 11.39], [-1.39, 2.06, 11.38], [-3.79, 6.56, 11.42], [2.55, 7.2, 9.34]], "top_of_the_easiest_route_A": [[4.63, 6.55, 20.83], [0.0, 0.0, 20.83], [1.68, 5.85, 20.83], [-2.1, 2.19, 20.83], [5.89, 1.47, 20.83], [-1.26, 5.11, 20.84], [3.79, 3.65, 20.83], [-3.38, 7.29, 20.83], [0.86, 2.93, 20.83], [-2.52, 3.89, 21.5], [-4.64, 6.06, 21.48], [3.36, 5.35, 21.5], [-0.4, 1.71, 21.48], [1.25, 7.56, 21.48], [0.43, 4.63, 21.5], [5.48, 3.18, 21.5], [-1.69, 6.81, 21.5], [2.54, 2.43, 21.5], [5.08, 4.35, 23.7], [3.79, 6.54, 23.66], [0.0, 0.0, 23.53], [-1.2, 2.2, 23.7], [-2.51, 4.33, 23.79], [-3.81, 6.51, 23.7], [1.3, 2.2, 23.66], [0.04, 4.42, 23.79], [-1.32, 6.58, 23.79], [3.76, 2.18, 23.7], [2.54, 4.41, 23.7], [1.23, 6.62, 23.7], [6.3, 2.21, 23.66], [-0.47, 8.0, 13.27], [3.75, 3.63, 13.25], [2.92, 0.71, 13.32], [1.64, 5.79, 13.33], [0.79, 2.88, 13.29], [-0.05, -0.03, 13.32], [-1.31, 5.12, 13.27], [6.7, 4.37, 13.26], [-4.26, 4.36, 13.32], [1.23, 7.51, 13.86], [5.44, 3.14, 13.87], [-1.73, 6.79, 13.92], [3.33, 5.33, 13.88], [2.48, 2.41, 13.88], [-4.68, 6.06, 13.88], [0.37, 4.58, 13.86], [-0.46, 1.67, 13.89], [-2.57, 3.88, 13.88], [5.45, 3.15, 15.78], [3.34, 5.33, 15.79], [2.5, 2.42, 15.79], [1.23, 7.52, 15.78], [0.38, 4.6, 15.79], [-0.46, 1.69, 15.8], [-1.71, 6.8, 15.81], [-2.55, 3.88, 15.79], [-4.66, 6.07, 15.8], [7.14, 2.66, 16.41], [5.03, 4.85, 16.41], [4.18, 1.94, 16.42], [2.92, 7.04, 16.4], [2.07, 4.12, 16.41], [1.24, 1.2, 16.41], [-0.02, 6.31, 16.42], [-0.87, 3.39, 16.42], [-2.98, 5.58, 16.42], [5.04, 4.86, 18.31], [2.93, 7.05, 18.31], [2.09, 4.13, 18.31], [7.15, 2.67, 18.31], [-0.02, 6.32, 18.32], [-0.86, 3.4, 18.32], [4.2, 1.94, 18.31], [-2.96, 5.58, 18.32], [1.25, 1.21, 18.31], [-2.12, 2.18, 18.93], [4.62, 6.56, 18.93], [3.78, 3.64, 18.93], [-0.01, -0.01, 18.92], [1.67, 5.84, 18.93], [0.83, 2.91, 18.93], [5.88, 1.46, 18.93], [-1.28, 5.1, 18.94], [-3.39, 7.29, 18.93], [6.37, 3.69, 1.1], [5.08, 5.86, 1.11], [-5.03, 5.85, 1.05], [0.06, 1.48, 1.05], [-1.21, 3.68, 1.12], [-2.5, 5.86, 1.12], [2.58, 1.47, 1.09], [1.32, 3.66, 1.1], [0.04, 5.88, 1.12], [5.1, 1.51, 1.11], [3.84, 3.68, 1.11], [2.56, 5.86, 1.09], [1.31, 8.07, 1.05], [7.67, 2.97, 3.14], [-2.45, 2.97, 3.16], [-3.72, 5.16, 3.15], [1.34, 0.77, 3.13], [0.09, 2.96, 3.15], [-1.18, 5.16, 3.16], [-2.44, 7.35, 3.17], [2.62, 2.96, 3.15], [1.35, 5.15, 3.15], [0.09, 7.36, 3.15], [5.14, 2.98, 3.17], [3.86, 5.16, 3.16], [2.61, 7.35, 3.13], [-2.41, 4.46, 5.21], [-3.67, 6.64, 5.22], [1.39, 2.24, 5.2], [0.12, 4.44, 5.2], [-1.13, 6.64, 5.22], [3.92, 2.26, 5.23], [2.65, 4.44, 5.2], [1.39, 6.64, 5.2], [6.45, 2.27, 5.22], [5.17, 4.46, 5.23], [3.92, 6.65, 5.2], [0.12, 0.07, 5.22], [-1.15, 2.26, 5.21], [-1.11, 3.76, 7.28], [-2.36, 5.95, 7.28], [2.68, 1.54, 7.28], [1.42, 3.7, 7.23], [0.18, 5.93, 7.26], [5.23, 1.56, 7.29], [3.95, 3.74, 7.29], [2.73, 5.94, 7.22], [1.43, 8.12, 7.3], [6.47, 3.76, 7.29], [5.23, 5.96, 7.28], [-4.9, 5.94, 7.3], [0.14, 1.55, 7.27], [0.16, 3.06, 9.32], [-1.02, 5.27, 9.34], [-2.35, 7.45, 9.34], [2.72, 3.01, 9.34], [1.57, 5.16, 9.17], [0.21, 7.38, 9.36], [5.26, 3.03, 9.38], [4.05, 5.23, 9.33], [2.73, 7.36, 9.39], [7.75, 3.02, 9.36], [-2.32, 3.08, 9.37], [-3.57, 5.28, 9.36], [1.4, 0.87, 9.35], [1.33, 2.63, 11.38], [-1.31, 6.87, 11.49], [3.95, 2.44, 11.46], [2.96, 4.56, 11.41], [6.53, 2.16, 11.43], [5.42, 4.53, 11.48], [4.18, 6.73, 11.38], [0.15, 0.04, 11.36], [-1.05, 2.26, 11.44], [-2.06, 4.59, 11.41], [-3.71, 6.9, 11.39], [0.79, 5.68, 11.37]]}, "run_times": ["search for forms and paths on the learned potential PET-MAD, 14 runs (107 to 163 atoms): 2 to 4,101 s each on 8 vCPUs (AMD EPYC, Intel Xeon).", "search for forms and paths on the learned potential PET-MAD, 2 runs (162 to 164 atoms): 2,134 to 8,207 s each on 16 vCPUs (AMD EPYC, Intel Xeon).", "force constants on the learned potential PET-MAD, from which DFT's optimiser starts, 13 runs (162 to 163 atoms): 43 to 317 s each on 8 vCPUs (AMD EPYC, Intel Xeon).", "r²SCAN relaxations of forms, paths and saddles in the DFT code, 14 runs (162 to 163 atoms): 12 to 120 s each on one H100.", "r²SCAN single point, with a search for lower electronic states, in the DFT code, 16 runs (107 to 163 atoms): 32 to 52 s each on one H100.", "PBEsol stresses of the perfect crystal, for its lattice, in the DFT code (1 atoms): 4 s on 16 vCPUs (AMD EPYC).", "PBEsol single point, with a search for lower electronic states, in the DFT code, 6 runs (162 to 163 atoms): 25 to 32 s each on one H100.", "RPBE stresses of the perfect crystal, for its lattice, in the DFT code (1 atoms): 5 s on 16 vCPUs (AMD EPYC).", "RPBE single point, with a search for lower electronic states, in the DFT code, 6 runs (162 to 163 atoms): 25 to 33 s each on one H100.", "PBEsol single point, with a search for lower electronic states, in the DFT code (163 atoms): 26 s on one H200.", "RPBE single point, with a search for lower electronic states, in the DFT code (163 atoms): 27 s on one H200.", "r²SCAN relaxations of forms, paths and saddles in the DFT code, 8 runs (107 to 108 atoms): 165 to 440 s each on 8 vCPUs (AMD EPYC, AMD EPYC 9755).", "PBEsol single point, with a search for lower electronic states, in the DFT code, 5 runs (107 to 108 atoms): 364 to 647 s each on 8 vCPUs (AMD EPYC, AMD EPYC 9755).", "RPBE single point, with a search for lower electronic states, in the DFT code, 5 runs (107 to 108 atoms): 389 to 903 s each on 8 vCPUs (AMD EPYC, AMD EPYC 9755).", "r²SCAN single point, with a search for lower electronic states, in the DFT code (108 atoms): 371 s on 16 vCPUs (AMD EPYC)."]}